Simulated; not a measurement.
{"formula": "Ba3SbN", "space_group": "P6_3/mmc", "property": "thermal expansion", "method": {"name": "the quasi-harmonic approximation to first order (Grüneisen's relation), by finite displacements in r²SCAN+rVV10", "program": "The DFT code for the forces and stresses, with our own scripts for the phonons and their sums", "known_error": "In our test of r²SCAN on 31 insulators without moments, mostly simple and all bonded in three dimensions, which left out unsettled results, the mean coefficient near 300 K was typically 9% from the measured one, and nine in ten were within 20%."}, "notes": ["Wavevectors q are in the reciprocal axes of the conventional cell.", "The values leave out spin–orbit coupling.", "The remaining notes are on the crystal's structure and ground state.", "Without spin–orbit coupling, a narrow gap in r²SCAN+rVV10 of a compound of Sb, Te, Hg or Tl can be too wide as well as too narrow."], "caution": "Some of these results are doubtful; see the notes after them.", "structure": {"cell": {"a": 7.529, "c": 6.627}, "sites": [["Ba", "6h", 0.8396, 0.6792, 0.25], ["Sb", "2c", "1/3", "2/3", 0.25], ["N", "2a", 0, 0, 0]], "relaxed_in": "r²SCAN+rVV10", "starting_structure": "a calculated one from the Materials Project"}, "values": {"mean_linear_expansion_at_300_K_1e-6_per_K": null}, "ground_state": {"method": "r²SCAN+rVV10", "program": "dft", "energy_above_hull_meV_per_atom": 0, "magnetic_order": "none"}, "notes_on_the_results": {"notes": ["The expansion isn't settled, since its modes vary too much over the zone: a set of wavevectors and a finer one give mean linear coefficients of 19.5 and 17.1 × 10⁻⁶/K, and differ by up to 8.9 along an axis. The numbers that follow may be far off, and aren't counted as results. The phonons are frozen waves at 2 special wavevectors, in supercells of up to 40 atoms, with the crystal pulled and pushed by up to 0.8%. As a check, a set that samples the zone more coarsely (2 special wavevectors, in supercells of up to 20 atoms) gives a mean coefficient of 19.5 × 10⁻⁶/K and a mean Grüneisen parameter of 1.49, both at 300 K. Along an axis the two sets' coefficients differ by up to 8.9 × 10⁻⁶/K. Both sets were chosen from the lattice alone, since none of the learned potentials could guide the choice.", "At 300 K the mean linear coefficient is 17.1 × 10⁻⁶/K: 18.0 across c and 15.3 along c. The mean coefficient is 15.1 at 100 K, 16.7 at 200 K, 17.3 at 400 K, 17.4 at 500 K and 17.5 at 700 K. By 1000 K its length along an axis has changed by over 1.7%, beyond which this first-order theory isn't trusted. At face value, and if the crystal stays solid, it gives 17.5 at 1000 K, 17.5 at 1300 K and an average of 17.4 from 300 to 1000 K, which isn't counted as a result. The modes and the stiffness are kept as at 0 K, so above 300 K a real crystal's coefficient usually rises further than these do.", "At 300 K the coefficient is the mean Grüneisen parameter, 1.31, times the heat capacity, 1.21 J/(K cm³), over three times the bulk modulus, 31.0 GPa by Reuss's bound, all at the volume that zero-point motion gives at 0 K. The first two multiply to the thermal pressure coefficient, by which the pressure rises at fixed volume: 1.59 MPa/K. The full quasi-harmonic approximation, which lets the crystal soften as it swells, gives 19.0 × 10⁻⁶/K, and in insulators tends to overshoot. Here the full approximation takes each frequency as a straight line in the strain. In our test on seven cubic crystals, a fifth to a third of its rise over the first-order value came from that simplification.", "The lowest third of the modes, at 51 cm⁻¹ on average and with 76% of their kinetic energy on Ba, have a Grüneisen parameter of 1.90, and add 8.6 × 10⁻⁶/K to the mean coefficient. For the middle third (87 cm⁻¹, 63% on Ba) those are 1.36 and 6.1, and for the highest (239 cm⁻¹, 59% on N) 0.60 and 2.4. In the coarser set of wavevectors the parameters differ from these by up to 0.56, and the frequencies by up to 3%. No mode at these wavevectors has a negative Grüneisen parameter.", "If the cell were held, the thermal pressure would grow by 1.59 across c and 1.61 along c, in MPa/K. The compliances that turn that into strain, at the volume of 0 K, are S₁₁ + S₁₂ = 12.8, S₁₃ = −1.38 and S₃₃ = 12.3 per TPa.", "Zero-point motion changes the static crystal's volume by +0.33%, and warming to 300 K by a further +1.29%, which makes 33.06 Å³ per atom. That takes the bulk modulus from the static crystal's 31.4 GPa to 29.5. The heat capacity at 300 K is 23.8 J/(K·mol of atoms) at constant volume, and 24.3 at constant pressure.", "The calculated modes' frequencies follow, in cm⁻¹ at the volume of 0 K, with each one's Grüneisen parameter under an even pressure in brackets. At q = (0, 0, 1/4), which stands for 25.0% of the zone: 2 × 14 (4.35), 38 (3.22), 43 (1.64), 50 (1.57), 2 × 51 (0.80), 2 × 53 (1.04), 64 (2.47), 2 × 73 (1.84), 2 × 76 (0.99), 2 × 81 (1.60), 82 (1.53), 2 × 102 (1.13), 2 × 107 (1.02), 113 (0.45), 138 (0.61), 151 (0.69), 2 × 242 (0.55), 2 × 326 (0.48), 359 (0.62), 437 (0.60). At q = (1/2, 0, 1/4), which stands for 75.0% of the zone: 32 (2.61), 43 (2.54), 44 (1.33), 46 (1.43), 52 (1.28), 58 (1.00), 59 (3.05), 63 (2.76), 64 (0.97), 71 (1.27), 76 (1.54), 78 (1.07), 79 (2.05), 81 (1.99), 83 (1.74), 87 (1.64), 94 (1.15), 95 (1.02), 98 (0.50), 99 (0.80), 109 (0.65), 116 (0.65), 129 (0.57), 141 (0.68), 243 (0.59), 245 (0.66), 286 (0.64), 318 (0.44), 349 (0.52), 430 (0.53).", "In DFT the crystal has no imaginary mode at the wavevectors that were calculated for these numbers, at the volume that it has at rest. But in the learned potentials PET-OMAD, PET-MAD and PET-OMat, which relax the structure in place of DFT, the crystal has imaginary modes of 19i, 20i and 15i cm⁻¹ at rest or under a slight strain. None of the distortions that DFT tried, which a separate search in learned potentials chose and which were frozen in with nothing relaxed, lowers its energy by as much as 0.3 meV per atom. If it has a very soft mode after all, so few wavevectors miss what that adds. Left out are defects, melting and other changes of phase, and any anharmonicity beyond the modes' shift with strain.", "A separate calculation of its harmonic spectrum, by frozen waves, found no imaginary mode at its own wavevectors.", "The remaining notes are on the crystal's structure and ground state.", "Learned potentials relaxed some other structures of this formula and put them higher, and DFT didn't calculate them, so one may still be lower."]}, "run_times": {"this_property": ["The learned potential PET-OMAD, relaxation, and quasi-harmonic phonons in supercells (10-atom unit cell): 68 s on 4 vCPUs (AMD EPYC).", "The learned potential PET-MAD, relaxation, and quasi-harmonic phonons in supercells (10-atom unit cell): 79 s on 4 vCPUs (AMD EPYC).", "The learned potential PET-OMat, relaxation, and quasi-harmonic phonons in supercells (10-atom unit cell): 69 s on 4 vCPUs (AMD EPYC).", "The learned potential PET-MAD, search for soft phonons and shears in small supercells, with nothing relaxed (10-atom unit cell, 4 irreducible q-points): 25 s on 4 vCPUs (AMD EPYC).", "The learned potential PET-OMat, search for soft phonons and shears in small supercells, with nothing relaxed (10-atom unit cell, 4 irreducible q-points): 21 s on 4 vCPUs (AMD EPYC).", "r²SCAN+rVV10 single point, 16 runs: from 8 s (10 atoms, 150 k-points) to 56 s (20 atoms, 72 k-points) on 4 vCPUs, summing to 3.6 min.", "r²SCAN+rVV10 single point, 75 runs: from 7 s (10 atoms, 150 k-points) to 45 s (40 atoms, 16 k-points) on 16 vCPUs, summing to 30 min.", "Together these used 8.5 vCPU-hours."]}}